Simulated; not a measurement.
{"formula": "Fr3Rb2Br5", "space_group": "C2/m", "property": "relaxed structure and formation energy", "method": {"name": "r²SCAN+rVV10", "program": "dft", "known_error": "On compounds with a large volume per atom in our tests, it missed measured formation enthalpies by 0.06 eV per atom and volumes by 1.7% on average."}, "notes": ["The values with spin–orbit coupling rest on a further run, with no atom moved. All the others leave it out.", "The hull is built from a list of measured and predicted phases of these elements, in the same method. Most of those were relaxed by a learned potential and then loosely by DFT, which in a few left the potential's cell as it was.", "A label such as Fr1 counts that element's sites, in the structure's order.", "The formation energy is relative to bcc Fr (a calculated form, as the solid has never been made), bcc Rb and solid Br₂.", "Nearly all the compounds of Fr from which the hull is built are copies of like elements' compounds, so a missing competing phase is likelier than usual.", "Francium has no stable isotope, so this crystal is radioactive.", "The gap of a halide in r²SCAN+rVV10 is typically 25 to 35% too narrow, by our tests.", "With spin–orbit coupling a gap in r²SCAN+rVV10 is usually too narrow, so it needn't be nearer the real one than the gap without."], "caution": "Some of these results are doubtful; see the notes after them.", "values": {"formation_energy_eV_per_atom": -1.948, "energy_above_hull_meV_per_atom": 41, "band_gap_eV": 4.49, "gap_is_direct": true, "least_direct_gap_eV": 4.49, "density_g_per_cm3": 4.5, "volume_Å3_per_atom": 45.73, "magnetic_order": "none", "formation_energy_with_spin_orbit_eV_per_atom": -1.947, "band_gap_with_spin_orbit_eV": 4.28, "least_direct_gap_with_spin_orbit_eV": 4.3, "dimensions_of_bonding": 3, "is_polar": false, "nearest_neighbours_Å": {"Rb–Br": 3.45, "Fr–Br": 3.62}, "neighbours": {"Fr1": "6 Br (4 at 3.64 and 2 at 3.68 Å) [FrBr₆ octahedron, angles 84 to 96°]", "Fr2": "6 Br at 3.62 to 3.70 Å [FrBr₆ octahedron, angles 86 to 96°]", "Rb": "6 Br (2 at 3.45, 2 at 3.46 and 2 at 3.50 Å) [RbBr₆ octahedron, angles 85 to 95°]", "Br1": "4 Rb at 3.50 Å and 2 Fr at 3.62 Å", "Br2": "3 Rb (2 at 3.45 and 1 at 3.46 Å) and 3 Fr (2 at 3.67 and 1 at 3.68 Å)", "Br3": "1 Rb at 3.46 Å and 5 Fr (4 at 3.64 and 1 at 3.70 Å)"}, "lowest_mixture_of_other_formulas": [{"formula": "FrBr", "space_group": "Pm-3m", "share_of_atoms": 0.6, "formation_energy_eV_per_atom": -1.992, "structure_is_by_analogy": true}, {"formula": "RbBr", "space_group": "Pm-3m", "share_of_atoms": 0.4, "formation_energy_eV_per_atom": -1.985, "structure_is_from": "the Materials Project"}], "energy_above_that_mixture_meV_per_atom": 41}, "structure": {"cell": {"a": 16.715, "b": 5.045, "c": 12.509, "beta": 119.87}, "sites": [["Fr", "2a", 0, 0, 0], ["Fr", "4i", 0.2092, 0, 0.7967], ["Rb", "4i", 0.4021, 0, 0.5926], ["Br", "2c", 0, 0, 0.5], ["Br", "4i", 0.1939, 0, 0.3195], ["Br", "4i", 0.4053, 0, 0.1162]], "relaxed_in": "r²SCAN+rVV10", "before_relaxation": {"source": "a guess, made by putting other elements into another crystal's structure, with its cell estimated from like compounds, by learned potentials and a fit to DFT's volumes", "space_group": "C2/m", "cell": {"a": 17.081, "b": 5.15, "c": 12.617, "beta": 119.54}, "sites": [["Fr", "2a", 0, 0, 0], ["Fr", "4i", 0.2055, 0, 0.7991], ["Rb", "4i", 0.4011, 0, 0.595], ["Br", "2c", 0, 0, 0.5], ["Br", "4i", 0.1965, 0, 0.311], ["Br", "4i", 0.4047, 0, 0.1106]]}}, "notes_on_the_results": {"notes": ["DFT reaches this structure both by itself and after a learned potential has taken the relaxation's first steps. No distortion of lower symmetry was looked for, except any that an order of spins or orbitals brings, so the crystal may be unstable against one.", "The RbBr in the mixture lies 3 meV per atom below its usual form, which is in space group Fm-3m (COD 9009737).", "Another structure of this formula, one built by analogy with a form of Cs₃Li₂Br₅, in space group Immm, lies 2 meV per atom above the crystal, which counts as a tie, and has nearly the same volume.", "The relaxed crystal is itself among the listed phases, one built by analogy with a form of Cs₃Rb₂Br₅.", "No moments survive from a start with parallel spins.", "The band gap is direct, at Γ."]}, "run_times": {"relaxation_and_ground_state": ["The learned potential PET-MAD, first guess at the structure, which DFT may not use (10 atoms): 7 s on 4 vCPUs (AMD EPYC).", "r²SCAN+rVV10 single point, 3 runs (10 atoms): from 36 s (24 k-points) to 2.4 min (20 k-points, spin-polarised) on 4 vCPUs (Intel Xeon), summing to 5.4 min.", "r²SCAN+rVV10 relaxation, 3 runs (10 atoms): from 40 s (108 k-points, 2 steps) to 84 s (20 k-points, 8 steps) on 16 vCPUs (Intel Xeon), summing to 2.9 min.", "r²SCAN+rVV10 single point with band energies, 2 runs (10 atoms, 20 k-points): 21 s (bands at 35 k-points) and 22 s (bands at 61 k-points) on 16 vCPUs (Intel Xeon).", "r²SCAN+rVV10+SOC single point with band energies, 2 runs (10 atoms, 24 k-points): 65 s (bands at 9 k-points) and 14 min (with a search for the band edges over many further k-points) on 16 vCPUs (Intel Xeon).", "Together these used 5.5 vCPU-hours."]}}